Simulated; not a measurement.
{"formula": "LiAgTe", "space_group": "F-43m", "property": "relaxed structure and formation energy", "method": {"name": "r²SCAN", "program": "dft", "known_error": "On compounds other than oxides and halides in our tests, it missed measured formation enthalpies by 0.06 eV per atom and volumes by 1.6% on average. Its competing phases and elements may have used any of our builds. Put on one zero, their energies agreed within 0.13 meV per atom in nine of ten, but about one magnetic run in fifty ended in another state."}, "notes": ["A learned potential took the relaxation's first steps, and DFT finished it. No distortion of lower symmetry was looked for, except any that an order of spins or orbitals brings, so the crystal may be unstable against one.", "The values with spin–orbit coupling rest on a further run, with no atom moved. All the others leave it out.", "The hull is built from a list of measured and predicted phases of these elements, in the same method. Most of those were relaxed by a learned potential and then loosely by DFT, which in a few left the potential's cell as it was.", "In our tests the cohesive energies of 22 transition metals missed by 0.4 eV per atom on average, and a compound carries its elements' errors in proportion.", "The formation energy is relative to bcc Li, fcc Ag and trigonal Te.", "r²SCAN puts Cu's and Ag's filled d levels too high, so such a compound's gap is typically 0.6 to 1.1 eV too narrow, and can close.", "With spin–orbit coupling a gap in r²SCAN is usually too narrow, so it needn't be nearer the real one than the gap without."], "values": {"formation_energy_eV_per_atom": -0.639, "energy_above_hull_meV_per_atom": 11, "cohesive_energy_eV_per_atom": 2.88, "band_gap_eV": 1.22, "gap_is_direct": true, "least_direct_gap_eV": 1.22, "density_g_per_cm3": 5.59, "volume_Å3_per_atom": 23.99, "magnetic_order": "none", "formation_energy_with_spin_orbit_eV_per_atom": -0.631, "band_gap_with_spin_orbit_eV": 1.03, "least_direct_gap_with_spin_orbit_eV": 1.03, "dimensions_of_bonding": 3, "is_polar": false, "nearest_neighbours_Å": {"Ag–Te": 2.86, "Li–Te": 2.86}, "neighbours": {"Li": "4 Te at 2.86 Å and 6 Ag at 3.30 Å [LiTe₄ tetrahedron]", "Ag": "4 Te at 2.86 Å and 6 Li at 3.30 Å [AgTe₄ tetrahedron]", "Te": "4 Li at 2.86 Å and 4 Ag at 2.86 Å [TeLi₄Ag₄ cube]"}, "lowest_mixture_of_other_formulas": [{"formula": "Ag2Te", "space_group": "P2_1/c", "share_of_atoms": 0.5, "formation_energy_eV_per_atom": -0.103, "structure_is_from": "our own calculations"}, {"formula": "Li2Te", "space_group": "Fm-3m", "share_of_atoms": 0.5, "formation_energy_eV_per_atom": -1.196, "structure_is_from": "the Materials Project"}], "energy_above_that_mixture_meV_per_atom": 11}, "structure": {"cell": {"a": 6.602}, "sites": [["Li", "4a", 0, 0, 0], ["Ag", "4b", 0.5, 0.5, 0.5], ["Te", "4c", 0.25, 0.25, 0.25]], "relaxed_in": "r²SCAN", "before_relaxation": {"source": "a calculated one from the Open Quantum Materials Database", "space_group": "F-43m", "cell": {"a": 6.589}, "sites": [["Li", "4a", 0, 0, 0], ["Ag", "4b", 0.5, 0.5, 0.5], ["Te", "4c", 0.25, 0.25, 0.25]]}}, "notes_on_the_results": {"notes": ["Through its 4 Te, Li shares edges with 6 Ag, and corners with 12 Li (Li–Te–Li 109°) and 4 Ag. Through its 4 Te, Ag shares edges with 6 Li, and corners with 4 Li and 12 Ag (Ag–Te–Ag 109°).", "An estimate puts this formula's other structure higher. It rests on a stored DFT result in the DFT code's r²SCAN+rVV10, shifted by a fit to the scale of the DFT code's r²SCAN. Only the shift depends on a structure that a learned potential relaxed.", "The relaxed crystal is itself among the listed phases, one from OQMD.", "No moments survive from a start with parallel spins.", "The band gap is direct, at Γ."]}, "run_times": {"relaxation_and_ground_state": ["The learned potential PET-MAD, first guess at the structure, which DFT may not use (3 atoms): 21 s on 4 vCPUs (AMD EPYC).", "r²SCAN single point, 3 runs (3 atoms): from 4 s (5×5×5 k-mesh) to 5 s (8×8×8 k-mesh) on 4 vCPUs (Intel Xeon), summing to 14 s.", "r²SCAN relaxation (3 atoms, 5×5×5 k-mesh, 4 steps): 6 s on 4 vCPUs (Intel Xeon).", "r²SCAN single point with band energies, 2 runs (3 atoms, 5×5×5 k-mesh): 4 s (bands at 2 k-points) and 6 s (bands at 47 k-points) on 4 vCPUs (Intel Xeon).", "r²SCAN+SOC single point with band energies, 2 runs (3 atoms, 5×5×5 k-mesh): 6 s (bands at 6 k-points) and 7 s (with a search for the band edges over many further k-points) on 4 vCPUs (Intel Xeon).", "Together these used 4.3 vCPU-minutes."]}}